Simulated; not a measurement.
{"formula": "Pb2ZrTiO6", "space_group": "P4mm", "property": "point defect", "of": {"defect": "Nb on Zr's site"}, "method": {"name": "r²SCAN supercell at one k-point, searched from several starting structures in PBEsol, relaxed in VASP, given its energies by single points in our DFT code, corrected for its size, and set against HSE06's band edges", "program": "VASP 6.6.1 for the supercells' structures, with our DFT code for their energies, our DFT code for the band edges and the permittivity, our DFT code for the search for higher spins, and pydefect 0.10.1 for the correction", "known_error": "Twenty donors' levels were 0.15 eV from measured ones on average, but the seven deeper than 0.1 eV were 0.4 off and the worst 1.4; formation energies were 0.5 eV off for Schottky and Frenkel pairs, nearly all in halides, and a like calculation of neutral oxygen vacancies was 0.8 eV off. All those tests but the oxygen vacancies' had VASP's energies for the supercells, and not our DFT code's. For those energies the cells weren't relaxed again in our DFT code, which would usually change the energies only slightly. A capture's relaxation and emission peak are more sensitive to that."}, "notes": ["Charges from +1 to −1 were calculated, in a supercell of 80 atoms whose images lie 11.3 Å apart. There, at one mean-value k-point, away from Γ, VASP relaxed eight defect structures with PBEsol, and then, with r²SCAN, the best at each charge that the defect held. A relaxation stops, often at its first step in the second functional, once it is predicted to gain under 4 meV more in the first or 8 meV in the second, and that gain is counted. One that runs out of steps may have up to 50 meV left. The size correction (after Kumagai and Oba) uses a static permittivity of 20 to 161 by axis.", "Where Nb has a partly filled d or f shell, its levels are less sure, since r²SCAN misplaces such a shell.", "Only the nearest neighbours are listed, so longer bonds may be left out. In such a compound of Pb and Ti, HSE06's gap may be too wide as well as too narrow, and the levels' depths err with it. The edges' error also passes into the formation energies of charged states, and of those with a shallow or localised carrier.", "The remaining notes are on the crystal's structure and ground state.", "The gap in r²SCAN is typically 20 to 30% too narrow, by our tests.", "With spin–orbit coupling a gap in r²SCAN is usually too narrow, so it needn't be nearer the real one than the gap without."], "structure": {"cell": {"a": 5.646, "c": 4.324}, "sites": [["Pb", "2c", 0.5, 0, 0], ["Zr", "1a", 0, 0, 0.4384], ["Ti", "1b", 0.5, 0.5, 0.4486], ["O", "1a", 0, 0, 0.8948], ["O", "1b", 0.5, 0.5, 0.8516], ["O", "4d", 0.2584, 0.2584, 0.3537]], "relaxed_in": "r²SCAN", "starting_structure": "a calculated one from the Materials Project"}, "values": {"host_band_gap_eV": 3.47, "stable_charges": [1, 0], "further_charges_may_be_stable": true, "transition_levels": [{"charges": "+1/0", "above_valence_band_eV": 2.96, "below_conduction_band_eV": 0.52, "kind": "electron localised at the defect"}], "formation_energy_with_fermi_level_at_valence_band_top_eV": {"+1": -2.16, "0": 0.79, "-1": 4.4}, "formation_energy_with_fermi_level_in_mid_gap_eV": -0.43, "growth_for_these_energies": {"favours_the_defect": "most", "chemical_potentials_from_elements_at_0_K_eV": {"Nb": -4.46, "Zr": -6.24}, "in_equilibrium_with": ["the phases into which the crystal would decompose, in its place", "elemental Pb", "solid ZrO₂ from the Materials Project", "solid PbTiO₃ from the Materials Project", "solid Pb₁₄Nb₁₀O₃₉ from the Materials Project"]}, "unpaired_electrons": {"+1": 0, "0": 1}, "capture_of_a_carrier": {"charge_before": 0, "captures": "hole", "zero_phonon_line_eV": 2.96, "relaxation_energy_eV": 0.68, "mean_phonon_energy_meV": 80, "huang_rhys_factor": 8.4, "classical_barrier_to_nonradiative_capture_eV": 1.93, "emission_peak_if_radiative_eV": 2.28, "emission_width_at_300_K_eV": 0.57}}, "ground_state": {"method": "r²SCAN", "program": "our DFT code", "energy_above_hull_meV_per_atom": 21, "magnetic_order": "none"}, "notes_on_the_results": {"notes": ["Aligned by the mean electrostatic potential, HSE06's valence-band top lies 0.41 eV below r²SCAN's, and its conduction-band bottom 0.27 eV above r²SCAN's, whose gap is 2.79 eV with the supercell's settings. These values leave out spin–orbit coupling, which narrows the ground state's gap by 0.18 eV. Unless it is said below, a deep level stays put while those edges move, so its depth changes by that edge's shift.", "The formation energies and levels are from single points in our DFT code with r²SCAN, at the same k-point, on the structures that VASP relaxed: the perfect cell's and the defect's at charges of +1, 0 and −1, and also as the trapped electron distorts it. The elements' energies are our DFT code's too, as the chemical potentials are. The structures, the spins, the orbitals that decide which states count and the relaxation that follows a capture are VASP's. So are r²SCAN's own gap and band edges above, and the energy by which the perfect crystal traps a carrier, which therefore compares only roughly with the energies here.", "At the level (+1/0) the electron is localised on a single Nb (one with 6 O neighbours). Its energy is taken from the orbital that it fills, in the distorted cell with that orbital empty, since r²SCAN would spread it out, and moves with the conduction-band bottom from r²SCAN to HSE06. It isn't known whether the defect can turn negative, since no starting structure put a second electron into the first one's distortion.", "At a charge of +1, it has 6 O at 1.87 to 2.29 Å, where Zr had 6 O at 1.97 to 2.35 Å. At a charge of 0 the defect has the localised electron. 64% of its orbital is on one Nb. The Nb's 6 bonds to O, of 1.87 to 2.29 Å, lengthen by between 0.01 and 0.06 Å.", "These energies put the crystal 21 meV per atom above its competing phases of other formulas, which is within the functional's error, so it is taken as level with them, which narrows the chemical potentials' range or fixes them.", "Where a closed shell's last filled and first empty orbitals lay close in energy and were at least partly localised, our DFT code relaxed it in r²SCAN both without spin and as a triplet. For the charge of −1, where they lay 0.04 eV apart, the triplet puts an electron into the conduction band, and so isn't counted as a state of the defect; its total energy is 0.17 eV lower than the closed shell's. With the true, wider gap the defect might hold such a triplet, so the spin at −1 is unsure in r²SCAN. No state with opposed spins and no net moment was sought.", "At a charge of 0 the defect can capture a hole from the valence-band top, which frees 2.96 eV. The atoms then move, by 1.4 amu^½ Å in mass-weighted distance, and give 0.68 eV to phonons, so the emission peaks at 2.28 eV. Of that relaxation, 0.31 eV is the correction for the cell's size, mostly for the ions' polarisation beyond it. The motion and its forces are only those within the cell. By the forces that set off that motion, the phonons' mean energy is 80 meV, and so the Huang–Rhys factor is 8.4. That makes the band 0.55 eV wide at half its height in the cold, and 0.57 eV at 300 K. The two states' parabolas cross 1.9 eV up, which is the classical barrier to capture without light. Any error in HSE06's gap passes into these energies. Stiff modes rule the phonons' mean energy, so the Huang–Rhys factor is a lower bound. In our tests in GaN, this method's emission peaks were 0.15 to 0.9 eV too low.", "By this method an electron also traps itself in the perfect crystal, by 0.32 eV, so no more than the rest of its depth binds it to the defect.", "O₂ is taken as no richer than at 1000 K and 1 bar, and all else is at 0 K. With the Fermi level less than 2.16 eV above the valence-band top its energy is below zero, so it would form until it had pushed the Fermi level back."]}, "run_times": {"this_property": ["Our DFT code, r²SCAN single point, 6 runs: from 4 s (10 atoms, 72 k-points) to 2.5 min (80 atoms, 1 k-point, spin-polarised) on 4 vCPUs, summing to 6.6 min.", "Our DFT code, HSE06 single point with band energies (10 atoms, 64 k-points, bands at 2 k-points): 24 s on 16 vCPUs (Intel Xeon 6975P-C).", "Our DFT code, r²SCAN single point with band energies, 2 runs (10 atoms, 175 k-points): 6 s (bands at 4 k-points) and 25 s (bands at 18 k-points) on 4 vCPUs.", "Our DFT code, r²SCAN DFPT Γ-point phonons, permittivity and Born charges with their ground state (10 atoms, 72 k-points, further k-points of its own for the field's response): 61 s on 4 vCPUs (Intel Xeon 6975P-C).", "Our DFT code, r²SCAN DFPT Γ-point phonons with their ground state (10 atoms, 250 k-points): 62 s on 4 vCPUs (Intel Xeon 6975P-C).", "pydefect, finite-size charge corrections, 16 runs: 2 to 4 s each on 4 vCPUs (AMD EPYC), summing to 47 s.", "Our DFT code, r²SCAN relaxation of a supercell's atoms, to compare its spins, 2 runs (80 atoms, 1 k-point): 3.5 min (3 steps) and 9.7 min (spin-polarised, 4 steps) on 4 vCPUs (Intel Xeon).", "Its runs, timed or not, include those on the perfect crystal, and any on an element, but not those behind its hull of competing phases."]}}